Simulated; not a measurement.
{"formula": "SrPdAgSn2", "space_group": "I-4m2", "property": "Bader charges", "method": {"name": "r²SCAN, with Bader's analysis of the density", "program": "our DFT code", "known_error": "In our tests on over 100 crystals, our DFT code's and VASP's mean charges of an element differed by 0.01 e in the median, and by about 0.3 e at most, in perchlorates, where our DFT code's match a calculation with all the electrons."}, "notes": ["A Bader charge is not an oxidation state: in a salt it's usually smaller, and in an alloy it also counts how the atoms share the space.", "Our own script averages the atoms' charges, and gives any maximum of the density on a bond between two like atoms of a non-metal or metalloid to those atoms.", "Electrons between the atoms, as in an electride, count as an atom's unless the density has a maximum there.", "The values leave out spin–orbit coupling."], "structure": {"cell": {"a": 4.732, "c": 11.027}, "sites": [["Sr", "2a", 0, 0, 0], ["Pd", "2c", 0, 0.5, 0.25], ["Ag", "2d", 0, 0.5, 0.75], ["Sn", "4e", 0, 0, 0.3697]], "relaxed_in": "r²SCAN", "starting_structure": "a calculated one from the Alexandria database"}, "values": {"mean_charges_e": {"Sr": 1.43, "Pd": -0.76, "Ag": -0.45, "Sn": -0.11}, "mean_basin_volumes_Å3": {"Sr": 20.6, "Pd": 24.7, "Ag": 23.3, "Sn": 27.4}}, "ground_state": {"method": "r²SCAN", "program": "our DFT code", "energy_above_hull_meV_per_atom": 44, "magnetic_order": "none"}, "run_times": {"this_property": ["Our DFT code, r²SCAN single point with Bader charges (5 atoms, 864 k-points): 28 s on 4 vCPUs (AMD EPYC)."]}}